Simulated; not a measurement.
{"series": "Interstitial Mg at the dislocations of Si", "what_changes": "the dislocation", "about": "These values are gathered from the members' own records, and the series may have further members that aren't given here. A pair of members is compared in the methods that have both. The methods disagree on it if two put it in opposite orders, each by more than any stated margin, and it's otherwise too close to tell if one is within that margin. Signs are counted likewise. A percentage is null where the mean size is within the margin. Agreement between methods doesn't show that they're right.", "quantities": [{"quantity": "the binding energy at the best place found, with the Fermi level at mid-gap unless a note says otherwise, in eV (positive for attraction)", "methods_and_checks": ["Plane-wave PAW DFT, on periodic arrays of dislocations 1 to 4 nm apart. r²SCAN relaxed the structures, and the other methods are single points. This kind of calculation missed its small check against measurements. In Si, r²SCAN binds neutral O 44% and neutral B 90% more strongly than measured, and neutral Au 53% more weakly, though measurements average over sites. A weaker check of sites, mostly against images of nitride alloys, passed with 9 of 10: in eight cases in GaN, AlN and diamond (four from one experiment) r²SCAN puts the solute on the observed side of the core, as its size alone would, and in GaN it picks the dislocation that gathers more Al, but not the one that gathers more Mg. Binding energies in other hosts, and the charge levels, are unchecked."], "members": [{"member": "30° Shockley partial", "note": "Its charge is +1 at the core and +2 in the perfect crystal.", "r²SCAN": 1.08, "HSE06": 1.02, "dielectric-dependent r²SCAN hybrid": 1.03}, {"member": "90° Shockley partial (double period)", "note": "Its charge is +1 at the core and +2 in the perfect crystal.", "r²SCAN": 0.84, "HSE06": 0.77, "dielectric-dependent r²SCAN hybrid": 0.78}, {"member": "90° Shockley partial (single period)", "note": "Its charge is +1 at the core and +2 in the perfect crystal. Its record lists doubts.", "r²SCAN": 0.91, "HSE06": 0.83, "dielectric-dependent r²SCAN hybrid": 0.85}, {"member": "Frank partial of interstitial type", "note": "Its charge is 0 at the core and +2 in the perfect crystal.", "r²SCAN": 0.86, "HSE06": 0.78, "dielectric-dependent r²SCAN hybrid": 0.82}, {"member": "Frank partial of vacancy type", "note": "Its charge is 0 at the core and +2 in the perfect crystal.", "r²SCAN": 1.15, "HSE06": 1.04, "dielectric-dependent r²SCAN hybrid": 1.11}, {"member": "perfect 60° dislocation (glide set)", "note": "Its charge is 0 at the core and +2 in the perfect crystal. In r²SCAN the clean cell would itself take up charge at that Fermi level, so the neutral line isn't the true reference there.", "r²SCAN": 1.41, "HSE06": 1.34, "dielectric-dependent r²SCAN hybrid": 1.38}, {"member": "Lomer edge dislocation", "note": "Its charge is +1 at the core and +2 in the perfect crystal. Its record lists doubts.", "r²SCAN": 1.07, "HSE06": 0.95, "dielectric-dependent r²SCAN hybrid": 1.0}, {"member": "perfect screw dislocation (glide set)", "note": "Its charge is +1 at the core and +2 in the perfect crystal. Its record lists doubts.", "r²SCAN": 1.25, "HSE06": 1.11, "dielectric-dependent r²SCAN hybrid": 1.18}], "agreement": {"margin": 0.03, "all methods": {"on_each_member's_sign": {"agree": 8, "disagree": 0}, "on_each_pair's_order": {"agree": 24, "disagree": 0, "too_close_to_tell": 4}}, "HSE06 against r²SCAN": {"on_each_member's_sign": {"agree": 8, "disagree": 0}, "on_each_pair's_order": {"agree": 25, "disagree": 0, "too_close_to_tell": 3}, "mean_difference": -0.0912, "mean_absolute_difference_as_percent_of_the_mean_size": 8.5, "mean_absolute_difference_in_changes_between_members_as_percent_of_their_mean_size": 13.9}, "dielectric-dependent r²SCAN hybrid against r²SCAN": {"on_each_member's_sign": {"agree": 8, "disagree": 0}, "on_each_pair's_order": {"agree": 25, "disagree": 0, "too_close_to_tell": 3}, "mean_difference": -0.0525, "mean_absolute_difference_as_percent_of_the_mean_size": 4.9, "mean_absolute_difference_in_changes_between_members_as_percent_of_their_mean_size": 7.5}}}]}